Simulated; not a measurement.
{"defect": "a vacancy of O", "passivant": "F", "place": "1.2 Å into the amorphous Al₂O₃ from interface 2, amorphous Al₂O₃ over amorphous SiO₂", "stack": "amorphous Al₂O₃ on amorphous SiO₂", "series": ["the passivants of one O vacancy (at O114, a vacancy of O) in a stack of amorphous Al₂O₃ on amorphous SiO₂, by the passivant"], "model": "The clean cell has 235 atoms and is 11.0 × 11.0 Å in the plane. It repeats 11 Å of amorphous Al₂O₃ and 13 Å of amorphous SiO₂, with no vacuum. The periodic stack has 11 Å of amorphous Al₂O₃ and 13 Å of amorphous SiO₂, with two abrupt interfaces and no hydrogen. Both glasses were melted and quenched together, with walls to keep their cations from mixing, on the learned potential NEP89, and then annealed on the learned potential PET-MAD, while a restraint kept the layers from polarising along the normal. This one was chosen from 8 that r²SCAN relaxed, by their energies, gaps, built-in fields and odd coordinations. r²SCAN aged it by keeping whichever of 140 local disturbances lowered it, and relaxed its atoms and its period at a fixed area. It is one model of many possible local structures.", "method": "Plane-wave PAW DFT in our DFT code, with waves that fade out about a cutoff of 510 eV and end at 561, the one k-point (¼, ¼, ¼) and 0.01 eV of Gaussian smearing. The meta-GGA r²SCAN and the screened hybrid HSE06 each relaxed all the atoms, at a fixed lattice. The learned potential PET-MAD, which knows no charge, relaxed 58 starts of the bare defect and 48 with the passivant, and proposed their forms. Rough neutral single points, and then the relaxed states' orbitals, suggested which charges could be stable with the Fermi level between about -0.5 and 7.0 eV on HSE06's scale below. No charge past ±4 was tried, nor past ±2 in a cell that differs from the clean one only by an O atom or an added H. r²SCAN relaxed the likeliest forms, and any that were built by rule, with the charge +2, +1, 0, −1 or −2 when bare and +3, +2, +1, 0, −1 or −3 with the passivant. In each charge that the bare defect or the passivated one held, it also relaxed any new form among the lowest two that another learned potential found from those forms and 32 or more distortions. For the bare and the passivated defect that search had two rounds, whose starts and forms are counted together, repeats included. The second had more and other distortions, and handed up to twice as many forms to r²SCAN. The search also started again from lower forms that other searches of this cell had reached. The bare defect's new moves were then tried in the passivated cell too. After that, each cell was started from the other's stable states, with the passivant taken out or put in as ions. HSE06 relaxed the lowest of them, and further starts. Each charge's lowest state was then solved again with a free spin and a search for lower electronic states. A charge counts only if it stays at the defect, and its periodic images are removed by this study's own solution of Komsa and Pasquarello's model for layered dielectrics. The single points are only of the charges that HSE06 holds. So small a cell can't show a shallow level. A layer's band edges are calculated apart, in the same functional on a k-mesh, and lined up by the potential at its inner atoms. They are the bulk material's, and lack a thin layer's confinement, though a monolayer's are those of the lone sheet. A crystal's have r²SCAN's shift from spin–orbit coupling, which nothing else has, and a glass's lie in the tails of its bands. No energy has vibrations or temperature.", "known_errors": "Against 10 measured activation energies of H₂'s reaction with dangling bonds and of the H's loss, with zero-point terms, HSE06 was 0.35 eV off on average (16% of their size). That missed our marks, but beat predicting no change between like cases. The others' mean misses were: HISS 0.36 eV (17%), r²SCAN 0.39 eV (18%). At the Si and Ge of a channel, its barriers counted from H₂ in the gas were on average 0.33 eV too low (21%), and its energies to free an H atom 0.48 eV too high (18%). Some of the measured barriers count from H₂ dissolved in the oxide, which could move that first error by 0.1 eV (6%) either way. Those are all in Si, SiGe, SiC or SiO₂, and no other material's, passivant's or step's energy was checked. r²SCAN's anharmonic X–H stretches were on average 2.6% from 12 measured ones, some of them on free surfaces. That failed our check, as it did no better between like cases than predicting no change. Against 10 measured levels of dangling bonds at Si and SiC under SiO₂, HSE06 was 0.58 eV off on average (28% of the gap). That failed our check, as it did no better between like cases than predicting no change. On Si its +1/0 levels were on average 0.31 eV too low (28%), and its 0/−1 levels 0.13 eV too high (12%). On SiC those of a C adatom over a second-layer C, which may not be the measured centre, were 2.01 eV too high (62%). Against 46 measured levels of main-group defects in bulk crystals, placed in the middle of such stacks' channels, HSE06 gave a value for 43, and was 0.13 eV off on average (7% of the gap). That missed our marks, but beat predicting no change between like cases. Against 24 measured levels of transition metals placed likewise, HSE06 was 0.18 eV off on average (13% of the gap). That passed our check. Against 9 measured levels in insulators, which are less surely assigned, HSE06 gave a value for 7, and was 0.54 eV off on average (8% of the insulator's calculated gap), mostly too low. That missed our marks, but beat predicting no change between like cases. Against 36 measured valence offsets at insulators, HSE06 was 0.73 eV off on average (36% of their size), mostly too low. That missed our marks, but beat predicting no change between like cases. HSE06's isotropic hyperfine couplings were a median of 22% from 9 measured ones. That missed our marks, but beat predicting no change between like cases. A 4×4 k-mesh moved r²SCAN's formation energies of seven defects by up to 0.03 eV (about 1%) in a stack on Si that is 12 Å wide, and a Si vacancy's by 0.18 eV (about 5%) in one of 11 Å. The search for forms had one round unless the method says two, and it can miss a lower one, above all in a glass. After one round, a harder search put some charge over 0.1 eV lower in r²SCAN in 18 of 70 random defects, by 0.55 eV on average (19% of those formation energies) and up to 1.3. After two, a third round did so in 8 of 50 others, by 0.47 eV on average (23% of those formation energies) and up to 1.0. A state with fewer than two unpaired electrons had our DFT code's light search for lower electronic states, and its standard one lowered none of 180 such states. In 139 defects, VASP's r²SCAN levels on the same structures differed by 0.02 eV on average (0.8% of the first layer's HSE06 gap). In 73 cases drawn at random, a wider search from another seed found a passivated form over 0.1 eV lower in r²SCAN for 21, by up to 3.44 eV (74% of its binding energy). In 69 cases, VASP's r²SCAN binding energy on the same structures differed by 0.03 eV on average (0.5%).", "notes": ["The lone interstitial: In HSE06's charge −1 it brings the new bond Si151–F236. Charge +1 is lower in part of the gap, with holes in a new bond between two of the stack's anions beside the F.", "Bare: In r²SCAN charge +2 lies 0.73 eV lower, by its relaxation alone, once the defect has moved to a site nearby, which isn't counted here.", "Bare: In HSE06 these atoms have left their sites in the clean stack, by up to 1.6 Å: in charge +2, Si135; in charge +1 and 0, O99. The energies and levels of such a charge include that rearrangement.", "Bare: In charge −2 the atoms ended in different forms in HSE06 and r²SCAN, so part of their difference is one of structure.", "Bare: In HSE06's charge +1 and 0 the stack has rebonded well beyond the defect, and an atom over 5 Å away has moved by over 1 Å. Its energy and levels include that rearrangement.", "Bare: No vacancy was annealed. An ionic glass can close up around an ionised one, so charge +2 may reach lower forms, which would raise its levels. In two bulk cells of amorphous IGZO, anneals gained 0.5 to 0.9 eV, though much of that may have been the glass's own ageing.", "Bare: A level within about 1 eV of an edge of amorphous Al₂O₃ may be that of a carrier which the glass traps by itself, beside the defect.", "Bare: At a level outside the gap of amorphous Al₂O₃, one of the two charges would in time give its carrier to those bands. It stays at the defect here, since this thin cell's gap is wider or its own atoms hold it.", "With the passivant: In HSE06 these atoms have left their sites in the clean stack, by up to 2.8 Å: in charge 0 and −1, F236 and O99. The energies and levels of such a charge include that rearrangement.", "With the passivant: In HSE06's charge 0 and −1 the stack has rebonded well beyond the defect, and an atom over 5 Å away has moved by over 1 Å. Its energy and levels include that rearrangement.", "Bare: In a separate study of the same states, a cell of twice the area moved HSE06's level +2/+1 by -0.56 eV (10% of the gap). So the levels aren't converged to better than that."], "conventions": "Edges, levels and orbitals count from each functional's own valence edge of amorphous Al₂O₃, where that layer comes nearest to the bare defect, though a lone interstitial inside that layer counts from the edge at its own place. A built-in field makes that edge vary with depth, which moves any energy that changes the charge. A binding energy is what it takes to remove the passivant, and a reaction energy is negative where passivation gives energy off. An energy at an edge or at mid-gap has the Fermi level there in amorphous Al₂O₃, and each defect in its lowest held charge. Atoms keep their numbers in the clean stack, added ones follow those, and z runs across the layers. Each near atom is at its periodic image nearest the defect, so a bond may cross the cell's edge. An IAO charge is an atom's charge in our DFT code's intrinsic atomic orbitals.", "band_edges_eV": {"HSE06": {"amorphous Al₂O₃": {"valence": 0.0, "conduction": 5.44}, "amorphous SiO₂": {"valence": -0.48, "conduction": 6.99}}, "HISS": {"amorphous Al₂O₃": {"valence": 0.0, "conduction": 6.51}, "amorphous SiO₂": {"valence": -0.54, "conduction": 8.0}}, "TASK": {"amorphous Al₂O₃": {"valence": 0.0, "conduction": 6.12}, "amorphous SiO₂": {"conduction": 7.88}}, "r²SCAN": {"amorphous Al₂O₃": {"valence": 0.0, "conduction": 4.37}, "amorphous SiO₂": {"valence": -0.47, "conduction": 5.89}}}, "binding_energy_eV": {"against a free F atom": {"with both in charge +1": {"HSE06": 6.37, "HISS": 6.48, "r²SCAN": 6.62}, "with both in charge 0": {"HSE06": 3.55, "HISS": 3.65, "r²SCAN": 4.0}, "with both in charge −1": {"HSE06": 6.41, "HISS": 6.77, "r²SCAN": 6.66}, "at mid-gap": {"HSE06": 5.16, "HISS": 5.2, "r²SCAN": 5.74}, "at the conduction edge": {"HSE06": 6.25, "HISS": 6.51, "r²SCAN": 6.38}}}, "reaction_energy_at_mid-gap_eV": {"exchanging atoms with F₂ molecules": {"HSE06": -4.39, "HISS": -4.55, "r²SCAN": -4.89}}, "effect on the gap of amorphous Al₂O₃": {"bare, it has a deep level in the gap; with the passivant, it has a deep level in the gap": ["HSE06", "HISS", "TASK", "r²SCAN"]}, "charge_transition_levels_eV": {"bare": {"+2/0": {"HSE06": 3.05, "HISS": 3.67, "TASK": 3.12, "r²SCAN": 2.26}, "0/−2": {"HSE06": 5.47, "HISS": 6.39, "TASK": 4.65, "r²SCAN": 4.58}}, "passivated": {"+1/−1": {"HSE06": 3.86, "HISS": 4.53, "TASK": 3.75, "r²SCAN": 3.04}}}, "agreement_of_the_functionals": {"spread_of_the_binding_energy_at_mid-gap": "0.58 eV, or 11% of HSE06's binding energy", "all_give_the_reaction_with_the_elements_one_sign": true}, "bare_at_mid-gap_in_HSE06": [{"charge": "+2", "net_spin_moment_mu_B": 0, "atoms": [{"atom": "Si135", "bonds_angstrom": {"O229": 1.573, "O68": 1.614, "O181": 1.66, "O209": 1.735}, "bond_angles_degrees": [103.4, 107.4, 109.6, 109.9, 112.7, 113.4], "iao_charge": 1.84, "iao_charge_in_the_clean_stack": 1.82}, {"atom": "Al12", "bonds_angstrom": {"O202": 1.693, "O234": 1.765, "O120": 1.779, "O102": 1.872}, "bond_angles_degrees": [84.4, 106.7, 108.2, 114.0, 117.5, 121.1], "iao_charge": 1.41, "iao_charge_in_the_clean_stack": 1.39}, {"atom": "Al51", "bonds_angstrom": {"O82": 1.798, "O89": 1.806, "O73": 1.823, "O172": 1.825}, "bond_angles_degrees": [91.8, 101.4, 103.3, 110.6, 116.9, 132.5], "iao_charge": 1.39, "iao_charge_in_the_clean_stack": 1.36}, {"atom": "Al5", "bonds_angstrom": {"O87": 1.775, "O79": 1.787, "O100": 1.857, "O89": 1.899}, "bond_angles_degrees": [94.2, 101.0, 103.0, 105.9, 113.5, 133.8], "iao_charge": 1.36, "iao_charge_in_the_clean_stack": 1.37}, {"atom": "O99", "bonds_angstrom": {"Al3": 1.734, "Al37": 1.739}, "bond_angles_degrees": [117.9], "iao_charge": -0.94, "iao_charge_in_the_clean_stack": -0.92}, {"atom": "Al30", "bonds_angstrom": {"O177": 1.702, "O96": 1.771, "O60": 1.778, "O194": 1.828}, "bond_angles_degrees": [85.4, 94.6, 96.8, 109.2, 116.0, 151.1], "iao_charge": 1.39, "iao_charge_in_the_clean_stack": 1.33}, {"atom": "O175", "bonds_angstrom": {"Al25": 1.789, "Al20": 1.905, "Al36": 1.954}, "bond_angles_degrees": [92.1, 97.5, 120.0], "iao_charge": -0.89, "iao_charge_in_the_clean_stack": -0.85}, {"atom": "Al37", "bonds_angstrom": {"O99": 1.739, "O101": 1.743, "O221": 1.798, "O100": 1.869}, "bond_angles_degrees": [88.8, 96.5, 97.2, 114.0, 121.7, 130.1], "iao_charge": 1.38, "iao_charge_in_the_clean_stack": 1.35}], "distances_across_the_defect_angstrom": {"Si135–Al12": 4.74, "Al12–Al51": 4.74, "Si135–Al51": 5.14}, "new_bonds_angstrom": {"Al5–O89": 1.9, "Al12–O102": 1.87, "Al33–O113": 2.01, "Al51–O73": 1.82, "Si135–O209": 1.73}, "broken_bonds_angstrom": {"Al5–O99": 2.47, "Al30–O175": 2.8, "Al37–O197": 2.93}, "largest_move_of_a_host_atom_angstrom": {"within 5 Å": 1.63, "beyond": 0.64}, "included_correction_for_periodic_images_eV": 0.28}], "passivated_in_HSE06": [{"charge": "+1", "net_spin_moment_mu_B": 0, "atoms": [{"atom": "F236", "bonds_angstrom": {"Si135": 1.594}, "iao_charge": -0.5}, {"atom": "Al30", "bonds_angstrom": {"O177": 1.707, "O96": 1.777, "O60": 1.789, "O194": 1.836}, "bond_angles_degrees": [84.9, 94.3, 96.0, 108.3, 113.8, 153.9], "iao_charge": 1.38, "iao_charge_in_the_clean_stack": 1.33}, {"atom": "O175", "bonds_angstrom": {"Al25": 1.821, "Al20": 1.912, "Al36": 1.951}, "bond_angles_degrees": [90.9, 97.1, 118.7], "iao_charge": -0.89, "iao_charge_in_the_clean_stack": -0.85}, {"atom": "Al37", "bonds_angstrom": {"O101": 1.7, "O221": 1.792, "O99": 1.8, "O100": 1.841}, "bond_angles_degrees": [83.3, 92.8, 97.5, 119.5, 125.1, 127.1], "iao_charge": 1.37, "iao_charge_in_the_clean_stack": 1.35}, {"atom": "O197", "bonds_angstrom": {"Si155": 1.632, "Al27": 1.733}, "bond_angles_degrees": [160.5], "iao_charge": -0.93, "iao_charge_in_the_clean_stack": -0.89}], "new_bonds_angstrom": {"Al5–O89": 2.03, "Al12–O102": 1.87, "Al33–O113": 2.07, "Al51–O73": 1.86, "Si135–F236": 1.59}, "broken_bonds_angstrom": {"Al30–O175": 2.73, "Al37–O197": 2.83}, "largest_move_of_a_host_atom_angstrom": {"within 5 Å": 1.06, "beyond": 0.56}, "included_correction_for_periodic_images_eV": 0.01, "near_atoms_angstrom": {"F236": [1.26, -0.49, -0.65], "O89": [0.67, 1.47, 0.95], "Al51": [0.38, 0.0, 1.93], "O100": [-0.74, 1.56, -1.43], "O197": [-1.72, -1.06, -1.14], "O82": [-1.34, -0.49, 1.84], "Al27": [-2.48, -0.75, 0.39], "Si135": [2.28, 0.24, -1.63], "O172": [1.19, -1.63, 2.24], "O221": [-2.99, 0.91, -0.02], "O229": [1.52, 1.1, -2.71], "Si155": [-1.28, -1.83, -2.51], "Si153": [0.17, 2.0, -2.75], "O234": [0.58, -3.35, 0.27], "O202": [0.24, -2.42, -2.41], "Al37": [-2.57, 1.59, -1.63], "O181": [3.16, 1.21], "Al12": [1.22, -3.34, -1.37], "O99": [-2.41, 3.26, -0.98], "O101": [-3.45, 1.33, -3.06], "Al36": [2.87, 1.06, 3.87], "Al25": [5.22, 0.84, 2.57], "O175": [4.76, 1.35, 4.26], "Al20": [4.64, 3.22, 4.66], "O177": [5.14, -1.72, 5.14], "O96": [3.69, 0.81, 6.87], "Al30": [4.71, -0.51, 6.26], "O194": [3.6, -1.6, 7.24], "O60": [-4.65, -0.32, 6.97]}}, {"charge": "0", "net_spin_moment_mu_B": 1, "atoms": [{"atom": "F236", "bonds_angstrom": {"Al51": 1.698}, "iao_charge": -0.54}, {"atom": "Si135", "bonds_angstrom": {"O229": 1.602, "O68": 1.649, "O181": 1.721}, "bond_angles_degrees": [104.8, 105.1, 114.4], "iao_charge": 1.42, "iao_charge_in_the_clean_stack": 1.82}, {"atom": "Al30", "bonds_angstrom": {"O177": 1.728, "O96": 1.777, "O60": 1.794, "O175": 1.803}, "bond_angles_degrees": [96.4, 105.9, 106.2, 107.3, 110.9, 128.0], "iao_charge": 1.38, "iao_charge_in_the_clean_stack": 1.33}, {"atom": "O194", "bonds_angstrom": {"Al13": 1.683, "Al2": 1.708}, "bond_angles_degrees": [141.5], "iao_charge": -0.94, "iao_charge_in_the_clean_stack": -0.9}, {"atom": "Al35", "bonds_angstrom": {"O234": 1.69, "O67": 1.731, "O183": 1.736, "O59": 1.839}, "bond_angles_degrees": [89.9, 93.3, 108.3, 114.7, 119.5, 129.9], "iao_charge": 1.36, "iao_charge_in_the_clean_stack": 1.36}, {"atom": "O227", "bonds_angstrom": {"Al24": 1.739, "Al12": 1.783, "Al48": 1.961}, "bond_angles_degrees": [114.0, 122.1, 123.3], "iao_charge": -0.91, "iao_charge_in_the_clean_stack": -0.91}, {"atom": "Al36", "bonds_angstrom": {"O72": 1.811, "O191": 1.839, "O73": 1.87, "O81": 1.918}, "iao_charge": 1.33, "iao_charge_in_the_clean_stack": 1.32}, {"atom": "O175", "bonds_angstrom": {"Al30": 1.803, "Al25": 1.993, "Al44": 2.098, "Al20": 2.112}, "bond_angles_degrees": [87.4, 105.4, 105.8, 113.7, 117.7, 123.0], "iao_charge": -0.85, "iao_charge_in_the_clean_stack": -0.85}], "new_bonds_angstrom": {"Al12–O227": 1.78, "Al35–O59": 1.84, "Al44–O175": 2.1, "Al51–F236": 1.7}, "broken_bonds_angstrom": {"Al30–O194": 2.88, "Al35–O227": 3.0, "Al36–O175": 3.21, "Al37–O99": 3.82}, "largest_move_of_a_host_atom_angstrom": {"within 5 Å": 0.96, "beyond": 1.55}, "hirshfeld_spins": {"Si135": 0.52, "F236": 0.1, "O68": 0.09, "O181": 0.08}, "hyperfine_couplings_MHz": [{"atom": "Si135", "isotope": "Si-29", "isotropic": -1295.5, "principal_values": [-1408.8, -1239.4, -1238.5]}, {"atom": "F236", "isotope": "F-19", "isotropic": 859.1, "principal_values": [719.6, 720.2, 1137.6]}, {"atom": "O181", "isotope": "O-17", "isotropic": -83.2, "principal_values": [-107.6, -71.4, -70.5]}, {"atom": "O68", "isotope": "O-17", "isotropic": -50.4, "principal_values": [-82.6, -34.9, -33.6]}], "localised_orbitals": [{"eV": 2.31, "spin": "up", "filling": 1.0, "share_on_the_near_atoms": 0.81, "largest_shares": {"Si135": 0.48, "F236": 0.14, "O68": 0.1, "O181": 0.09}}, {"eV": 5.2, "spin": "down", "filling": 0.0, "share_on_the_near_atoms": 0.7, "largest_shares": {"Si135": 0.35, "F236": 0.11, "O181": 0.08, "O68": 0.07}}], "included_correction_for_periodic_images_eV": 0.0}, {"charge": "−1", "net_spin_moment_mu_B": 0, "atoms": [{"atom": "F236", "bonds_angstrom": {"Al5": 1.803}, "iao_charge": -0.56}, {"atom": "Al29", "bonds_angstrom": {"O230": 1.724, "O185": 1.743, "O217": 1.744, "O111": 1.753}, "bond_angles_degrees": [92.6, 103.3, 107.0, 107.1, 107.5, 134.5], "iao_charge": 1.36, "iao_charge_in_the_clean_stack": 1.32}, {"atom": "O123", "bonds_angstrom": {"Al27": 1.766, "Al41": 1.882, "Al16": 1.967}, "bond_angles_degrees": [93.7, 98.1, 123.4], "iao_charge": -0.89, "iao_charge_in_the_clean_stack": -0.9}, {"atom": "Al30", "bonds_angstrom": {"O177": 1.724, "O96": 1.776, "O175": 1.783, "O60": 1.792}, "bond_angles_degrees": [95.5, 107.3, 107.8, 108.4, 112.0, 124.1], "iao_charge": 1.37, "iao_charge_in_the_clean_stack": 1.33}, {"atom": "O194", "bonds_angstrom": {"Al13": 1.681, "Al2": 1.706}, "bond_angles_degrees": [141.8], "iao_charge": -0.95, "iao_charge_in_the_clean_stack": -0.9}, {"atom": "Al35", "bonds_angstrom": {"O234": 1.679, "O67": 1.733, "O183": 1.737, "O59": 1.818}, "bond_angles_degrees": [89.9, 90.4, 108.0, 114.3, 121.9, 131.7], "iao_charge": 1.37, "iao_charge_in_the_clean_stack": 1.36}, {"atom": "O227", "bonds_angstrom": {"Al24": 1.725, "Al48": 1.812, "Al12": 1.841}, "bond_angles_degrees": [98.8, 128.0, 128.9], "iao_charge": -0.93, "iao_charge_in_the_clean_stack": -0.91}, {"atom": "Al36", "bonds_angstrom": {"O72": 1.801, "O89": 1.842, "O73": 1.884, "O191": 1.886, "O81": 1.915}, "iao_charge": 1.31, "iao_charge_in_the_clean_stack": 1.32}], "new_bonds_angstrom": {"Al5–F236": 1.8, "Al12–O102": 2.09, "Al12–O227": 1.84, "Al16–O123": 1.97, "Al35–O59": 1.82, "Al36–O89": 1.84, "Al44–O175": 2.08, "Al48–O99": 2.11, "Al51–Si135": 2.57}, "broken_bonds_angstrom": {"Al29–O123": 2.68, "Al30–O194": 2.98, "Al35–O227": 3.06, "Al36–O175": 3.18, "Al37–O99": 3.68}, "largest_move_of_a_host_atom_angstrom": {"within 5 Å": 1.42, "beyond": 1.13}, "localised_orbitals": [{"eV": 1.05, "spin": "both", "filling": 1.0, "share_on_the_near_atoms": 0.8, "largest_shares": {"Si135": 0.35, "Al51": 0.21, "O181": 0.07, "O68": 0.06}}], "included_correction_for_periodic_images_eV": 0.08}], "higher_forms_with_the_passivant": {"charge +1": {"HSE06": [{"eV_higher": 0.19, "net_spin_moment_mu_B": 0, "new_bonds_angstrom": {"Al12–O102": 1.88, "Al51–F236": 2.02, "Si135–F236": 1.67}}], "r²SCAN": [{"eV_higher": 0.18, "net_spin_moment_mu_B": 0, "new_bonds_angstrom": {"Al12–O102": 1.88, "Al51–F236": 2.01, "Si135–F236": 1.68}}, {"eV_higher": 0.32, "net_spin_moment_mu_B": 0, "new_bonds_angstrom": {"Al3–O74": 2.23, "Al12–O227": 1.78, "Al16–O123": 1.99, "Al18–O92": 2.22, "Al35–O59": 1.8, "Al36–O89": 2.06, "Al44–O175": 2.13, "Al48–O99": 1.92, "Si135–F236": 1.69}, "broken_bonds_angstrom": {"Al29–O123": 2.66, "Al35–O227": 2.87, "Al36–O175": 3.14, "Al37–O99": 3.86}}, {"eV_higher": 0.5, "net_spin_moment_mu_B": 0, "new_bonds_angstrom": {"Al5–O89": 2.04, "Al12–O102": 1.94, "Al51–F236": 1.7, "O84–Si135": 1.74}}, {"eV_higher": 0.57, "net_spin_moment_mu_B": 0, "new_bonds_angstrom": {"Al5–O89": 1.8, "Al12–O102": 1.89, "Al33–O113": 1.96, "Al51–O73": 1.94, "Al51–F236": 1.74, "Si135–O209": 1.75}, "broken_bonds_angstrom": {"Al5–O99": 2.58, "Al21–O120": 2.33, "Al30–O175": 2.52, "Al37–O197": 2.89}}, {"eV_higher": 1.09, "net_spin_moment_mu_B": 0, "new_bonds_angstrom": {"Al5–F236": 1.89, "Al18–O92": 2.23, "Al33–O113": 2.05, "Al35–F236": 1.86, "Al51–O73": 1.88, "Si135–O209": 1.75}}, {"eV_higher": 1.42, "net_spin_moment_mu_B": 0, "new_bonds_angstrom": {"Al5–O89": 1.84, "Al5–F236": 1.97, "Al12–O102": 1.88, "Al18–O92": 2.24, "Al33–O113": 2.11, "Al35–O79": 2.21, "Al43–F236": 1.88, "Al51–O73": 1.85, "Si135–O209": 1.75}, "broken_bonds_angstrom": {"Al5–O99": 2.83, "Al30–O175": 2.73, "Al37–O197": 3.11}}]}}, "charges_tried_and_not_held_with_the_passivant": {"r²SCAN": {"+3": "a hole lay in the stack's own filled states, wholly or in part", "+2": "a hole lay in the stack's own filled states, wholly or in part", "−3": "the charge or a change of bonds went elsewhere in the stack"}}, "run_times": ["r²SCAN relaxation in our DFT code, 54 runs (234 to 236 atoms): 40 to 576 s each on 16 vCPUs (AMD EPYC, AMD EPYC 9755, AMD EPYC 9R45, Intel Xeon, Intel Xeon 6975P-C, Intel Xeon Platinum 8259CL).", "search of the defect's forms with the learned potential PET-MAD, 6 runs (234 to 236 atoms): 224 to 594 s each on 16 vCPUs (AMD EPYC, Intel Xeon).", "r²SCAN single point with a search for lower states in our DFT code, 11 runs (234 to 236 atoms): 67 to 219 s each on 16 vCPUs (AMD EPYC, AMD EPYC 9755, Intel Xeon).", "r²SCAN rough single points on the proposed forms in our DFT code, 16 runs (234 to 236 atoms): 28 to 254 s each on 16 vCPUs (AMD EPYC, AMD EPYC 9755, Intel Xeon, Intel Xeon 6975P-C, Intel Xeon Platinum 8375C).", "relaxations with a learned potential, and not DFT, 16 runs (234 to 236 atoms): 7 to 19 s each on one shared H100.", "HSE06 relaxation in our DFT code, 5 runs (234 to 235 atoms): 13 to 23 s each on one H200.", "HSE06 single point with a search for lower states in our DFT code, 5 runs (234 to 235 atoms): 24 to 33 s each on one H200.", "HSE06 relaxation in our DFT code, 11 runs (234 to 235 atoms): 12 to 29 s each on one H100.", "HSE06 single point with a search for lower states in our DFT code, 7 runs (234 to 235 atoms): 24 to 50 s each on one H100.", "r²SCAN relaxation in our DFT code, 32 runs (234 to 235 atoms): 7 to 24 s each on one H100.", "r²SCAN single point with a search for lower states in our DFT code, 4 runs (234 to 235 atoms): 10 to 19 s each on one H100.", "HISS single point with a search for lower states in our DFT code, 3 runs (234 atoms): 978 to 1,243 s each on 16 vCPUs (AMD EPYC).", "HISS single point with a search for lower states in our DFT code (235 atoms): 36 s on one H200.", "HISS single point with a search for lower states in our DFT code, 5 runs (234 to 235 atoms): 37 to 61 s each on one H100.", "TASK single point with a search for lower states in our DFT code, 4 runs (234 to 235 atoms): 71 to 187 s each on 16 vCPUs (AMD EPYC).", "TASK single point with a search for lower states in our DFT code, 5 runs (234 to 235 atoms): 11 to 20 s each on one H100.", "HSE06 relaxation in our DFT code, 3 runs (236 atoms): 198 to 1,827 s each on 16 vCPUs (AMD EPYC, Intel Xeon).", "HSE06 single point with a search for lower states in our DFT code, 3 runs (236 atoms): 680 to 2,341 s each on 16 vCPUs (AMD EPYC, Intel Xeon)."]}